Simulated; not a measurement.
{"formula": "Ba6MgAu2", "space_group": "Immm", "property": "Bader charges", "method": {"name": "r²SCAN, with Bader's analysis of the density", "program": "our DFT code", "known_error": "In our tests on over 100 crystals, our DFT code's and VASP's mean charges of an element differed by 0.01 e in the median, and by about 0.3 e at most, in perchlorates, where our DFT code's match a calculation with all the electrons."}, "notes": ["Sites are numbered by element in the order of the structure's list, and are given only where an element's atoms differ by 0.05 e or more.", "A Bader charge is not an oxidation state: in a salt it's usually smaller, and in an alloy it also counts how the atoms share the space.", "Our own script averages the atoms' charges, and gives any maximum of the density on a bond between two like atoms of a non-metal or metalloid to those atoms.", "Electrons between the atoms, as in an electride, count as an atom's unless the density has a maximum there.", "The values leave out spin–orbit coupling.", "The remaining notes are on the crystal's structure and ground state.", "r²SCAN can give a metal moments that are too large, or that the real one lacks, and can choose the wrong order."], "values": {"mean_charges_e": {"Ba": 0.81, "Mg": -1.47, "Au": -1.58}, "charges_of_unlike_sites_e": {"Ba1": 0.67, "Ba2": 0.87, "Ba3": 0.89, "Mg1": -1.27, "Mg2": -1.68, "Au1": -1.66, "Au2": -1.5}, "mean_basin_volumes_Å3": {"Ba": 40.4, "Mg": 60.8, "Au": 43.6}, "electrons_outside_the_atoms_per_formula_unit": 0.24}, "structure": {"cell": {"a": 11.013, "b": 11.697, "c": 12.312}, "sites": [["Ba", "8l", 0, 0.1888, 0.2385], ["Ba", "8m", 0.3179, 0, 0.3372], ["Ba", "8n", 0.2886, 0.1735, 0], ["Mg", "2a", 0, 0, 0], ["Mg", "2c", 0.5, 0.5, 0], ["Au", "4g", 0, 0.3203, 0], ["Au", "4j", 0.5, 0, 0.1239]], "relaxed_in": "r²SCAN", "starting_structure": "a calculated one from the Alexandria database"}, "ground_state": {"method": "r²SCAN", "program": "our DFT code", "energy_above_hull_meV_per_atom": 22, "magnetic_order": "ferromagnetic"}, "notes_on_the_results": {"notes": ["The density has maxima away from the nuclei, whose 0.24 electrons per formula unit belong to no atom."]}, "run_times": {"this_property": ["Our DFT code, r²SCAN single point with Bader charges, 2 runs (18 atoms, 108 k-points, spin-polarised): 4.3 to 20 min each on 16 vCPUs (AMD EPYC)."]}}